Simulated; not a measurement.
{"formula": "Cu2MgGaS4", "space_group": "I-42m", "property": "magnetic ground state among collinear orders", "method": {"name": "r²SCAN", "program": "dft", "known_error": "On metals with no moment on V to Ni or in an f shell in our tests, it told rightly whether a magnet has a net moment or is an antiferromagnet in 4 of 7, gave moments to 7 of 18 that have no magnetic order, and made weak magnets' moments several times too large. Its competing phases and elements may have used any of our builds. Put on one zero, their energies agreed within 0.13 meV per atom in nine of ten, but about one magnetic run in fifty ended in another state."}, "notes": ["The moments are spins alone, and a site's is that within a sphere whose radius is about 0.4 of its atom's shortest bond."], "caution": "Some of these results are doubtful; see the notes after them.", "values": {"magnetic_order": "ferromagnetic", "kind_of_order_is_decided_in_this_method": false, "net_moment_μB_per_formula_unit": 0.62, "magnetisation_T": 0.047, "site_moments_μB": {"Cu": 0.17, "S": 0.05}, "spin_polarisation_at_fermi_level_percent": -42, "list_of_orders": [{"order": "parallel spins", "energy_meV_per_magnetic_atom": 0}, {"order": "spins opposed in all of the Cu–Cu pairs at 5.34 Å", "energy_meV_per_magnetic_atom": 0.4}, {"order": "no moments", "energy_meV_per_magnetic_atom": 2.7}]}, "structure": {"cell": {"a": 5.381, "c": 10.672}, "sites": [["Cu", "4d", 0, 0.5, 0.25], ["Mg", "2a", 0, 0, 0], ["Ga", "2b", 0, 0, 0.5], ["S", "8i", 0.2379, 0.2379, 0.3692]], "relaxed_in": "r²SCAN", "starting_structure": "a calculated one from the Alexandria database"}, "ground_state": {"method": "r²SCAN", "program": "dft", "energy_above_hull_meV_per_atom": 46}, "notes_on_the_results": {"notes": ["By their coarse meshes of k-points, the list's energies can be several meV off.", "The polarisation is averaged over about 0.1 eV, and is negative since it favours the minority spin.", "The magnetic order is undecided, since the lowest states are too close to rank with confidence. One of them has opposed spins and no net moment, and the values are for another. DFT often gives a metal weak moments that the real one lacks, so this one's may not be real.", "No state is clearly lower than this one, of those found from 12 collinear starts. The list's distances and energies, per Cu, are from rougher runs with fewer k-points, on the structure relaxed from parallel spins. With the full k-points, and relaxed only where that promised a gain, the best other state lies 0.3 meV per Cu lower. That is so slight that parallel spins are shown by convention. One rougher run, whose opposed spins are slight within the atomic spheres, ended 2.0 meV per Cu above parallel spins, and isn't counted among the other states.", "It isn't a half-metal: the majority spin has a gap of 2.23 eV, but the Fermi level lies 0.24 eV below it."]}}